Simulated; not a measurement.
{"subject": "A step of wet etching: the Ge–H bond of Ge(SiH₃)₂F–H, attacked in water by OH⁻, with 3 further water molecules", "context": "The cluster is a free molecule that stands for one site of SiGe, with no lattice to hold it. The etchant is met in TMAH, KOH and ammonia baths. Clusters and etchants are crossed systematically, so this needn't be a workable etch, and one step's rate isn't a film's etch rate.", "cluster_smiles": "[F][Ge:1]([SiH3])([SiH3])[H:2]", "etchant_smiles": "[OH-:3]", "numbered_atoms": "1 is the centre, 2 leaves it, and 3 or an atom like it attacks. Protons on N, O, S and halogens are free to move, so the names are of the starting forms.", "total_charge": -1, "method": {"search": "A learned potential (OrbMol-v2), with a correction for the solvent that we fitted to DFT, searched at random for the complexes, intermediates and saddles, with protons passing directly or by way of the other molecules. It kept only paths on which the named etchant breaks the named bond, though a water may bind the centre too, and which leave the cluster's other bonds whole. So an attack by another of the molecules, on another bond or on a capping group may be faster. Most of that search ran on a quicker network that we taught to copy the potential, which then refined the lowest. All structures are closed shells, so no path by way of radicals, or of the solid's own electrons and holes, was searched.", "structures_and_vibrations": "B3LYP-D4 in PySCF, in a C-PCM continuum of water with SMD's radii (but at least 2 Å for metals), then converged the lowest candidates, followed each saddle downhill to both its ends by relaxations in short steps, and gave the vibrations, by differences of its forces. Its basis is def2-SVP on H to F, and def2-TZVP on heavier atoms without the main groups' f functions, with diffuse functions on N, chalcogens and halogens. Every structure, vibration and energy here is from DFT or beyond. ", "energies": "Final energies are single points by PySCF, in the def2-TZVPD basis with density fitting, in SMD's continuum of water at 25 °C, with SMD18's radii for Br and I and at least 2 Å for each metal. Elements past Kr have def2's scalar-relativistic core potentials, and there is no other relativity, no spin–orbit coupling and no counterpoise correction. The second continuum is C-PCM, with 1.2 times the van der Waals radii (1.32 Å for H, and at least 2.4 Å for metals) and no surface tensions. The values in a vacuum are on the same structures. There most ions with two or more negative charges don't bind their last electrons, which only the basis holds in. CCSD(T) is a composite estimate of its basis limit in a vacuum, with ωB97M-V's solvation energy added: Hartree–Fock in quadruple zeta, MP2's correlation extrapolated from triple and quadruple zeta (both by PySCF), and Psi4's DLPNO-CCSD(T) less its local MP2 in triple zeta, with its normal cut-offs, but for a tight one on pairs and looser ones on triples. The bases are jun-cc-pV(n+d)Z for H, B to F and Al to Cl, cc-pwCVnZ for the d block, and aug-cc-pwCVnZ less its highest diffuse shell for the heavier p block, with core potentials from Cu on. The d block's outer cores and the heavier p block's d shells are correlated, and other cores are frozen. On 14 small reactions of ours, the local approximation was 0.014 eV (0.6% of their mean size) from canonical CCSD(T) on average, and at most 0.04 eV (3%), and bound every complex a little too weakly.", "charges_and_bond_orders": "Charges, Wiberg's bond orders (both in intrinsic atomic orbitals) and frontier levels are ωB97M-V's in SMD. Atoms are numbered by their lines in that point's own structure, and angles are in degrees.", "free_energies": "A free energy adds to each method's energy the zero-point and thermal terms of a rigid rotor and harmonic oscillator, with Grimme's free-rotor entropy for soft modes, at 1 mol/L. Each state is the lowest arrangement that was found for it, with no symmetry number or entropy of conformers, so values are for one bond. Changes of conformer and of hydrogen bonds, the moves of protons away from an intermediate's centre or within the reactants' and products' complexes, and a metal's uptake of water are all taken to be fast.", "barriers_and_rates": "The barrier is the largest rise in free energy along the path, from the separate reactants, their complex, or any intermediate that is reached before that rise's top. B3LYP-D4, with estimated thermal terms, judges which minima off the path are so reached. But where such a minimum seemed deep enough to raise the barrier, and its way in lay within about 30 kJ/mol of that top, ωB97M-V at 25 °C settles it for all methods. Every method's barrier is along the path that is lowest by ωB97M-V, which needn't be its own lowest. Rates are Eyring's, with no tunnelling or recrossing. The continuum is that of pure water at 25 °C at every temperature, which is a rough stand-in for a hot or concentrated bath, and its own entropy is counted in the energy. Bringing molecules together costs a gas's entropy here, so a barrier from the separate reactants probably grows too fast with temperature, by roughly 15 kJ/mol in 100 K, and these rates give no reliable activation energy."}, "known_errors": "These calculations missed their check against measurements, in every method. On 31 measured rates of molecules in water, ωB97M-V's barriers are 13 kJ/mol (17%) off on average, which is over a hundredfold in rate. It orders 49 of 53 clearly different pairs of molecules' rates rightly, but its differences are about as far off as the measured ones are large. Against 19 etch rates of Si, Ge and their compounds, each taken as one site's barrier, it's 27 kJ/mol (30%) off, and orders only 16 of 21 clear pairs rightly, so it doesn't predict selectivities. Its 22 activation energies are 30 kJ/mol (51%) too low on average. No molecule tested an oxidation, fluoride's attack on Si, or any bond of Si or Ge but Si–O, and nothing tested HfO₂, ZrO₂, a low-k film or any III–V compound but AlN. For bonds of Ge, ωB97M-V rightly makes SiGe slower than Si in TMAH, but with a barrier 40 kJ/mol (46%) too high. That of Ge in H₂O₂ is 57 (83%) too high, which wrongly makes it slower than Si there, though it really etches far faster. Water's own path also runs in such a bath, so a barrier above water's doesn't mean that this etchant slows the step. In our own tests, three new searches in place of the one, with an earlier and less thorough way of following them up, moved 102 barriers by 4 kJ/mol (6%) on average, 13 of them by over 10, and by at most 26. Converging and vibrating the structures again in a triple-zeta basis on every atom moved 21 smaller cases' barriers by 1.2 kJ/mol (1.4%) on average, and by at most 4. The forces leave out the grid's response. Adding it, on a finer grid, moved 34 structures' free energies by 0.3 kJ/mol on average (0.4% of a typical barrier), and by at most 3.", "separate_reactants": {"about": "The zero of every level is the cluster alone at 1 mol/L, and the etchant together with its waters at 1 mol/L, each in the continuum.", "cluster": {"centre": "Ge2", "centre's_charge": 0.55, "centre's_neighbours": [{"atoms": "Ge2–H5", "group": "H, which leaves", "length_ang": 1.543, "bond_order": 0.94, "charge": -0.08}, {"atoms": "Ge2–F1", "group": "F", "length_ang": 1.828, "bond_order": 0.58, "charge": -0.61, "hydrogen_bonds_accepted": 0, "angle_from_the_leaving_atom": 102}, {"atoms": "Ge2–Si3", "group": "SiH₃", "length_ang": 2.4, "bond_order": 0.97, "charge": 0.44, "angle_from_the_leaving_atom": 113}, {"atoms": "Ge2–Si4", "group": "SiH₃", "length_ang": 2.4, "bond_order": 0.97, "charge": 0.44, "angle_from_the_leaving_atom": 113}], "highest_filled_eV": -9.676, "lowest_empty_eV": 0.758}, "etchant_with_its_waters": {"molecules": "OH⁻ + 3 H₂O", "highest_filled_eV": -9.85}}, "mechanism": "associative: the centre takes a new group, and the bond breaks afterwards", "lowest_path_found": [{"point": "the reactants' complex", "molecules": "GeSi₂H₇F + OH⁻ + 3 H₂O", "free_energy_at_25_C_kJ_per_mol": {"ωB97M-V": 30.3, "PBE0-D3(BJ)": 32.5, "r²SCAN-D4": 26.0, "LC-ωPBE-D3(BJ)": 34.3, "ωB97M-V in C-PCM": 26.5}, "energy_without_thermal_terms_by_ωB97M-V_kJ_per_mol": -32.3, "centre": "Ge2", "centre's_charge": 0.53, "centre's_neighbours": [{"atoms": "Ge2–H5", "group": "H, which leaves", "length_ang": 1.538, "bond_order": 0.94, "charge": -0.08}, {"atoms": "Ge2–F1", "group": "F", "length_ang": 1.877, "bond_order": 0.49, "charge": -0.66, "hydrogen_bonds_accepted": 0, "angle_from_the_leaving_atom": 97}, {"atoms": "Ge2–Si3", "group": "SiH₃", "length_ang": 2.392, "bond_order": 0.97, "charge": 0.44, "angle_from_the_leaving_atom": 117}, {"atoms": "Ge2–Si4", "group": "SiH₃", "length_ang": 2.393, "bond_order": 0.97, "charge": 0.43, "angle_from_the_leaving_atom": 117}]}, {"point": "saddle 1", "what": "Between the two ends of its descents, Ge2–O8 forms, H16 moves from O7 to O6 and H19 moves from O8 to O7.", "unstable_mode_per_cm": "708i", "that_mode_mostly_changes": ["O6–H16", "O7–H16"], "free_energy_at_25_C_kJ_per_mol": {"ωB97M-V": 30.2, "PBE0-D3(BJ)": 31.5, "r²SCAN-D4": 24.6, "LC-ωPBE-D3(BJ)": 32.7, "ωB97M-V in C-PCM": 27.4}, "energy_without_thermal_terms_by_ωB97M-V_kJ_per_mol": -26.9, "note": "By ωB97M-V, with the thermal terms, it lies under a neighbouring minimum, and so is no barrier from that side.", "centre": "Ge2", "centre's_charge": 0.53, "centre's_neighbours": [{"atoms": "Ge2–H5", "group": "H, which leaves", "length_ang": 1.538, "bond_order": 0.94, "charge": -0.08}, {"atoms": "Ge2–F1", "group": "F", "length_ang": 1.87, "bond_order": 0.5, "charge": -0.65, "hydrogen_bonds_accepted": 0, "angle_from_the_leaving_atom": 98}, {"atoms": "Ge2–Si3", "group": "SiH₃", "length_ang": 2.391, "bond_order": 0.97, "charge": 0.43, "angle_from_the_leaving_atom": 116}, {"atoms": "Ge2–Si4", "group": "SiH₃", "length_ang": 2.392, "bond_order": 0.97, "charge": 0.43, "angle_from_the_leaving_atom": 116}, {"atoms": "Ge2–O8", "group": "OH₂", "length_ang": 2.544, "bond_order": 0.15, "charge": -0.76, "hydrogen_bonds_accepted": 1, "angle_from_the_leaving_atom": 79}], "other_changing_bonds": [{"atoms": "O6–H16", "length_ang": 1.273, "bond_order": 0.39}, {"atoms": "O7–H16", "length_ang": 1.163, "bond_order": 0.48}, {"atoms": "O7–H19", "length_ang": 1.568, "bond_order": 0.18}, {"atoms": "O8–H19", "length_ang": 1.021, "bond_order": 0.67}]}, {"point": "intermediate 1", "what": "an adduct", "molecules": "GeSi₂H₈OF⁻ + 3 H₂O", "free_energy_at_25_C_kJ_per_mol": {"ωB97M-V": -10.6, "PBE0-D3(BJ)": -2.0, "r²SCAN-D4": -8.1, "LC-ωPBE-D3(BJ)": -5.6, "ωB97M-V in C-PCM": -14.9}, "energy_without_thermal_terms_by_ωB97M-V_kJ_per_mol": -82.0, "centre": "Ge2", "centre's_charge": 0.5, "centre's_neighbours": [{"atoms": "Ge2–H5", "group": "H, which leaves", "length_ang": 1.536, "bond_order": 0.94, "charge": -0.09}, {"atoms": "Ge2–F1", "group": "F", "length_ang": 2.346, "bond_order": 0.17, "charge": -0.73, "hydrogen_bonds_accepted": 1, "angle_from_the_leaving_atom": 82}, {"atoms": "Ge2–Si3", "group": "SiH₃", "length_ang": 2.386, "bond_order": 0.97, "charge": 0.43, "angle_from_the_leaving_atom": 116}, {"atoms": "Ge2–Si4", "group": "SiH₃", "length_ang": 2.385, "bond_order": 0.97, "charge": 0.42, "angle_from_the_leaving_atom": 118}, {"atoms": "Ge2–O8", "group": "OH", "length_ang": 1.922, "bond_order": 0.58, "charge": -0.9, "hydrogen_bonds_accepted": 1, "angle_from_the_leaving_atom": 94}]}, {"point": "saddle 2", "what": "Between the two ends of its descents, Ge2–H5 breaks, H18 moves from O7 to O9 and H20 moves from O9 to H5.", "unstable_mode_per_cm": "774i", "that_mode_mostly_changes": ["O9–H20", "H5–H20"], "free_energy_at_25_C_kJ_per_mol": {"ωB97M-V": 93.0, "PBE0-D3(BJ)": 86.4, "r²SCAN-D4": 72.8, "LC-ωPBE-D3(BJ)": 98.6, "ωB97M-V in C-PCM": 85.1}, "energy_without_thermal_terms_by_ωB97M-V_kJ_per_mol": 32.5, "centre": "Ge2", "centre's_charge": 0.83, "centre's_neighbours": [{"atoms": "Ge2–H5", "group": "H₂, which leaves", "length_ang": 2.172, "bond_order": 0.19, "charge": -0.29}, {"atoms": "Ge2–F1", "group": "F", "length_ang": 1.866, "bond_order": 0.49, "charge": -0.65, "hydrogen_bonds_accepted": 0, "angle_from_the_leaving_atom": 180}, {"atoms": "Ge2–Si3", "group": "SiH₃", "length_ang": 2.395, "bond_order": 0.94, "charge": 0.42, "angle_from_the_leaving_atom": 78}, {"atoms": "Ge2–Si4", "group": "SiH₃", "length_ang": 2.397, "bond_order": 0.94, "charge": 0.41, "angle_from_the_leaving_atom": 78}, {"atoms": "Ge2–O7", "group": "OH", "length_ang": 1.824, "bond_order": 0.74, "charge": -0.87, "hydrogen_bonds_accepted": 1, "angle_from_the_leaving_atom": 87}], "other_changing_bonds": [{"atoms": "H5–H20", "length_ang": 0.968, "bond_order": 0.52}, {"atoms": "O9–H20", "length_ang": 1.307, "bond_order": 0.35}]}, {"point": "the products' complex", "molecules": "GeSi₂H₈O₂F⁻ + H₂ + 2 H₂O", "free_energy_at_25_C_kJ_per_mol": {"ωB97M-V": -22.7, "PBE0-D3(BJ)": -6.4, "r²SCAN-D4": -22.9, "LC-ωPBE-D3(BJ)": -13.0, "ωB97M-V in C-PCM": -31.5}, "energy_without_thermal_terms_by_ωB97M-V_kJ_per_mol": -73.0, "centre": "Ge2", "centre's_charge": 0.9, "centre's_neighbours": [{"atoms": "Ge2–H5", "group": "H₂, which leaves", "length_ang": 3.426, "bond_order": 0, "charge": 0.0}, {"atoms": "Ge2–F1", "group": "F", "length_ang": 2.074, "bond_order": 0.31, "charge": -0.73, "hydrogen_bonds_accepted": 0}, {"atoms": "Ge2–Si3", "group": "SiH₃", "length_ang": 2.39, "bond_order": 0.94, "charge": 0.39}, {"atoms": "Ge2–Si4", "group": "SiH₃", "length_ang": 2.394, "bond_order": 0.93, "charge": 0.4}, {"atoms": "Ge2–O6", "group": "OH", "length_ang": 1.855, "bond_order": 0.67, "charge": -0.86, "hydrogen_bonds_accepted": 1}, {"atoms": "Ge2–O9", "group": "OH", "length_ang": 1.938, "bond_order": 0.55, "charge": -0.89, "hydrogen_bonds_accepted": 1}]}], "barrier": {"at_25_C_kJ_per_mol": {"ωB97M-V": 103.7, "PBE0-D3(BJ)": 88.4, "r²SCAN-D4": 80.9, "LC-ωPBE-D3(BJ)": 104.2, "ωB97M-V in C-PCM": 100.0}, "range_over_the_methods_kJ_per_mol": 23.3, "that_range_as_percent_of_ωB97M-V's_barrier": 22, "by_ωB97M-V_it_runs": "from intermediate 1 to saddle 2", "its_parts_by_ωB97M-V_kJ_per_mol": {"energy_in_a_vacuum": 102.3, "the_continuum": 12.2, "zero_point_energy": -13.6, "thermal_enthalpy": -2.8, "minus_T_times_entropy": 5.6}, "the_same_rise_by_the_structures'_B3LYP-D4_kJ_per_mol": 95.5}, "rates": [{"celsius": 25, "barrier_by_ωB97M-V_kJ_per_mol": 103.7, "log10_of_the_rate_per_second_with_1_mol_per_L_of_etchant": {"ωB97M-V": -5.4, "PBE0-D3(BJ)": -2.7, "r²SCAN-D4": -1.4, "LC-ωPBE-D3(BJ)": -5.5, "ωB97M-V in C-PCM": -4.7}, "log10_of_the_dilute_rate_constant_from_the_separate_reactants_by_ωB97M-V_L_per_mol_s": -3.5}, {"celsius": 80, "barrier_by_ωB97M-V_kJ_per_mol": 104.5, "log10_of_the_rate_per_second_with_1_mol_per_L_of_etchant": {"ωB97M-V": -2.6, "PBE0-D3(BJ)": -1.5, "r²SCAN-D4": 0.5, "LC-ωPBE-D3(BJ)": -3.3, "ωB97M-V in C-PCM": -2.1}}], "net_reaction": {"about": "That bond's reaction with the neutral reagent, between separate molecules in the continuum with no explicit water, each at 1 mol/L but for water, which is pure. Against eight measured equilibria, ωB97M-V's net reactions are 28 kJ/mol (109%) too favourable for the four in which HF replaces a borate's OH, and 6 (47%) off on average for the rest.", "smiles": "O + [F][GeH]([SiH3])[SiH3] >> [H][H] + [OH][Ge]([F])([SiH3])[SiH3]", "free_energy_at_25_C_kJ_per_mol": {"ωB97M-V": -14.7, "PBE0-D3(BJ)": -8.6, "r²SCAN-D4": -20.9, "LC-ωPBE-D3(BJ)": -10.0, "CCSD(T)": -11.8, "ωB97M-V in C-PCM": -20.2}, "energy_without_thermal_terms_by_ωB97M-V_kJ_per_mol": -3.2}, "other_saddles_or_held_points": {"about": "These are the structures' own B3LYP-D4 energies, with no thermal terms, above the reactants' complex. None is on the paths above.", "list": [{"between": ["the products' complex", "a side reaction's product"], "is_a_saddle": true, "energy_kJ_per_mol": 64.7, "changing_bonds_ang": ["F–Ge 1.87", "Ge–H 2.17", "H–H 0.97", "O–H 1.31"]}, {"between": ["the products' complex", "an intermediate with the bond broken and a new group on the centre"], "is_a_saddle": true, "energy_kJ_per_mol": 76.1, "changing_bonds_ang": ["H–H 1.12", "O–H 1.14"]}, {"between": ["an intermediate with the bond broken and a new group on the centre", "a side reaction's product"], "is_a_saddle": true, "energy_kJ_per_mol": 87.7, "changing_bonds_ang": ["Ge–H 2.96"]}, {"between": ["intermediate 1", "an intermediate with the bond broken and a new group on the centre"], "is_a_saddle": true, "energy_kJ_per_mol": 87.8, "changing_bonds_ang": ["Ge–H 2.92"]}]}, "starts_in_the_search": 8682, "series": ["Ge–H, with F or SiH₃ on the centre, in which what changes is the number of SiH₃ groups on the centre", "MF–H with two M′H₃ groups, in which what changes is the elements M and M′", "Ge(SiH₃)₂F–H with each etchant"], "structures_ang": {"the separate cluster": ["F 0.596 1.262 1.835", "Ge -0.312 0.714 0.346", "Si 1.343 0.809 -1.389", "Si -1.182 -1.435 0.966", "H -1.403 1.798 0.210", "H 0.710 0.418 -2.673", "H 1.881 2.188 -1.490", "H 2.442 -0.135 -1.065", "H -2.054 -1.297 2.159", "H -0.053 -2.347 1.273", "H -1.967 -1.975 -0.172"], "the reactants' complex": ["F 3.362 -0.456 0.099", "Ge 1.499 -0.400 0.325", "Si 1.366 0.368 2.586", "Si 0.963 -2.685 -0.143", "H 1.201 0.625 -0.782", "O -1.739 1.940 -2.222", "O -1.966 -0.590 -1.931", "O -1.022 -0.252 0.602", "O -1.450 2.421 0.274", "H 0.580 1.625 2.667", "H 0.705 -0.667 3.420", "H 2.729 0.617 3.125", "H 2.213 -3.472 -0.305", "H 0.179 -3.255 0.983", "H 0.162 -2.794 -1.389", "H -1.845 0.426 -2.110", "H -1.290 -1.032 -2.466", "H -1.385 -0.501 -0.288", "H -1.173 0.729 0.615", "H -1.530 2.280 -0.753", "H -0.623 2.908 0.405", "H -0.935 2.165 -2.712"], "saddle 1": ["F 3.513 -0.309 0.033", "Ge 1.659 -0.331 0.282", "Si 1.486 0.358 2.565", "Si 1.144 -2.595 -0.290", "H 1.289 0.725 -0.773", "O -1.697 2.129 -2.301", "O -1.886 -0.252 -1.826", "O -0.868 -0.223 0.551", "O -1.246 2.614 0.301", "H 0.886 1.713 2.657", "H 0.628 -0.602 3.305", "H 2.831 0.383 3.198", "H 2.392 -3.368 -0.525", "H 0.393 -3.227 0.824", "H 0.312 -2.640 -1.519", "H -1.806 0.876 -2.096", "H -1.297 -0.728 -2.429", "H -1.326 -0.862 1.117", "H -1.291 -0.299 -0.376", "H -1.120 1.692 0.599", "H -1.440 2.506 -0.676", "H -2.556 2.441 -2.620"], "intermediate 1": ["F -0.673 2.071 0.114", "Ge -0.053 0.102 -0.999", "Si -0.739 1.447 -2.847", "Si -1.776 -0.646 0.470", "H 1.317 0.452 -0.400", "O 1.568 -0.779 2.509", "O 0.702 1.817 2.242", "O 0.577 -1.529 -1.795", "O 1.677 -2.724 0.448", "H -0.615 0.718 -4.141", "H 0.087 2.680 -2.941", "H -2.162 1.848 -2.690", "H -1.985 -2.119 0.360", "H -1.481 -0.336 1.891", "H -3.060 0.011 0.104", "H 1.248 0.150 2.381", "H 0.165 1.950 1.398", "H 1.461 2.413 2.160", "H -0.147 -2.030 -2.201", "H 1.606 -2.002 1.109", "H 1.285 -2.353 -0.379", "H 0.999 -1.139 3.206"], "saddle 2": ["F -2.445 0.188 -1.830", "Ge -0.732 -0.234 -1.224", "Si -0.122 -2.045 -2.668", "Si 0.332 1.914 -1.201", "H 1.258 -0.734 -0.509", "O 0.717 1.139 3.137", "O -1.358 -0.775 0.401", "O -1.857 1.461 2.022", "O 0.959 -1.082 1.714", "H 0.096 -3.259 -1.842", "H 1.140 -1.685 -3.363", "H -1.173 -2.328 -3.682", "H 0.844 2.198 0.161", "H 1.470 1.865 -2.154", "H -0.599 2.998 -1.611", "H 1.338 1.780 2.760", "H -1.811 0.689 1.415", "H -0.594 -1.032 0.984", "H -0.975 1.448 2.455", "H 1.200 -0.897 0.443", "H 1.423 -1.897 1.957", "H 0.889 0.287 2.636"], "the products' complex": ["F -1.226 -2.418 0.203", "Ge -0.477 -0.493 0.391", "Si 1.328 -1.322 -0.938", "Si -0.814 -0.856 2.733", "H 2.487 -0.036 2.047", "O -2.014 -0.024 -0.534", "O -1.284 0.925 -3.045", "O 0.810 2.439 -1.929", "O 0.115 1.353 0.405", "H 0.796 -1.803 -2.241", "H 1.969 -2.471 -0.246", "H 2.376 -0.303 -1.209", "H -0.009 -2.020 3.187", "H -2.250 -1.153 2.986", "H -0.432 0.321 3.561", "H -2.525 -0.843 -0.640", "H -0.535 1.501 -2.778", "H 2.623 -0.754 2.260", "H 0.556 2.084 -1.027", "H 0.601 3.384 -1.896", "H -0.493 1.925 0.897", "H -1.601 0.563 -2.185"]}, "run_times": ["search by a learned potential (OrbMol-v2) plus a model of solvation, 4 runs (11 to 22 atoms): 16 to 1,046 s each on 16 vCPUs (AMD EPYC, Intel Xeon).", "convergence of saddles, with the descents to their ends, by B3LYP-D4 in C-PCM water, in PySCF, 4 runs (22 atoms): 487 to 978 s each on 8 vCPUs (AMD EPYC, Intel Xeon).", "relaxation of the lowest candidates by B3LYP-D4 in C-PCM water, in PySCF, 3 runs (22 atoms): 270 to 374 s each on 8 vCPUs (AMD EPYC).", "vibrations by B3LYP-D4 in C-PCM water, in PySCF, 5 runs (22 atoms): 330 to 648 s each on 16 vCPUs (AMD EPYC, Intel Xeon).", "def2-TZVPD single points in PySCF, in four functionals in SMD water, and in ωB97M-V also in C-PCM and a vacuum, 12 runs (2 to 22 atoms): 5 to 565 s each on 4 vCPUs (AMD EPYC, Intel Xeon).", "relaxation of the lowest candidates by B3LYP-D4 in C-PCM water, in PySCF, 5 runs (2 to 12 atoms): 12 to 108 s each on 4 vCPUs (AMD EPYC).", "vibrations by B3LYP-D4 in C-PCM water, in PySCF, 5 runs (2 to 12 atoms): 4 to 341 s each on 4 vCPUs (AMD EPYC).", "search by a learned potential (OrbMol-v2) plus a model of solvation, 2 runs (2 to 3 atoms): 10 to 13 s each on 4 vCPUs (AMD EPYC)."]}